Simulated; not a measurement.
{"formula": "Cs4ZnSb2", "space_group": "R-3m", "property": "effective masses", "method": {"name": "r²SCAN+rVV10 without spin–orbit coupling or phonons, as the bare bands' conductivity masses, averaged over each edge's carriers at 300 K", "program": "The DFT code and BoltzTraP2 26.3.1", "known_error": "In our tests against HSE06 with spin–orbit coupling, r²SCAN's mean masses were 8% off for the electrons of 12 semiconductors and 13% off for the holes of nine, which were mostly too light."}, "notes": ["A carrier's mass is the harmonic mean over directions.", "The distance to the next band is the least at one k-point, among the states within 0.1 eV of the edge.", "Spin–orbit coupling on its heavy atoms can change the masses markedly.", "Coordinates of k are in the reciprocal axes of the conventional cell.", "The remaining notes are on the crystal's structure and ground state.", "The gap in r²SCAN+rVV10 is typically 20 to 30% too narrow, by our tests."], "values": {"electron_mass_mₑ": 0.31, "electron_masses_by_direction_mₑ": {"in the ab plane": 0.33, "along c": 0.27}, "electron_density_of_states_mass_mₑ": 0.3, "effective_density_of_conduction_states_at_300_K_per_cm3": 4.1e+18, "conduction_bottom_at": "Γ", "distance_to_the_next_conduction_band_eV": 0.76, "hole_mass_mₑ": 1.6, "hole_masses_by_direction_mₑ": {"in the ab plane": 1.7, "along c": 1.6}, "hole_density_of_states_mass_mₑ": 3.2, "effective_density_of_valence_states_at_300_K_per_cm3": 1.4e+20, "valence_top_at": "zone-boundary point k = (0.5, 0, 0.5)", "distance_to_the_next_valence_band_eV": 0.19}, "structure": {"cell": {"a": 6.429, "c": 30.19}, "sites": [["Cs", "6c", 0, 0, 0.2076], ["Cs", "6c", 0, 0, 0.3693], ["Zn", "3a", 0, 0, 0], ["Sb", "6c", 0, 0, 0.0817]], "relaxed_in": "r²SCAN+rVV10", "starting_structure": "a calculated one from the Open Quantum Materials Database"}, "ground_state": {"method": "r²SCAN+rVV10", "program": "dft", "energy_above_hull_meV_per_atom": 0, "magnetic_order": "none"}, "run_times": {"this_property": ["r²SCAN+rVV10 single point with band energies, 2 runs (7 atoms, 36 k-points): 12 s (bands at 27 k-points) and 13 s (bands at 28 k-points) on 4 vCPUs (AMD EPYC).", "r²SCAN+rVV10 single point with band energies, 4 runs (7 atoms, 36 k-points): from 7 s (bands at 110 k-points) to 20 s (bands at 320 k-points) on 16 vCPUs, summing to 47 s.", "BoltzTraP2, band interpolation and Boltzmann transport (7 atoms, 4 bands, 304 irreducible k-points): 9 s on 4 vCPUs (Intel Xeon).", "Together these used 15 vCPU-minutes."]}}